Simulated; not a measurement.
{"formula": "AgCdCr4Se8", "space_group": "F-43m", "property": "magnetic ground state among collinear orders", "method": {"name": "r²SCAN", "program": "dft", "known_error": "On metals of V to Ni other than oxides and halides in our tests, it told rightly whether a magnet has a net moment or is an antiferromagnet in 82 of 96, made strong magnets' net moments 14% too large on average, and gave moments to 13 of 22 that have no magnetic order. Its competing phases and elements may have used any of our builds. Put on one zero, their energies agreed within 0.13 meV per atom in nine of ten, but about one magnetic run in fifty ended in another state."}, "notes": ["The moments are spins alone, and a site's is that within a sphere whose radius is about 0.4 of its atom's shortest bond.", "A label such as Se1 counts that element's sites, in the structure's order.", "The polarisation is averaged over about 0.1 eV.", "Moments that are too large can reverse the polarisation's sign, as they do in iron.", "In our tests r²SCAN made most magnetic metals' net moments too large, a few by over half. A weak moment can be several times too large, and even a large one may not be real.", "Without a U, r²SCAN can turn an insulating sulfide or selenide with moments into a metal, as r²SCAN did GaV₄S₈ in our tests, though most such metals had no gap in HSE06 either."], "caution": "Some of these results are doubtful; see the notes after them.", "values": {"magnetic_order": "ferromagnetic", "kind_of_order_is_decided_in_this_method": true, "net_moment_μB_per_formula_unit": 11.22, "magnetisation_T": 0.42, "site_moments_μB": {"Ag": -0.08, "Cr": 2.93, "Se1": -0.14, "Se2": -0.17}, "spin_polarisation_at_fermi_level_percent": 58, "list_of_orders": [{"order": "parallel spins", "energy_meV_per_magnetic_atom": 0}, {"order": "spins opposed in none of the Cr–Cr pairs at 3.75 Å, half at 3.84 Å and half at 6.58 Å", "energy_meV_per_magnetic_atom": 27}, {"order": "spins opposed in none of the Cr–Cr pairs at 3.75 Å, 2/3 at 3.84 Å and 2/3 at 6.58 Å", "energy_meV_per_magnetic_atom": 35}, {"order": "spins opposed in 2/3 of the Cr–Cr pairs at 3.75 Å, none at 3.84 Å and 2/3 at 6.58 Å", "energy_meV_per_magnetic_atom": 44}]}, "structure": {"cell": {"a": 10.746}, "sites": [["Ag", "4a", 0, 0, 0], ["Cd", "4c", 0.25, 0.25, 0.25], ["Cr", "16e", 0.6265, 0.6265, 0.6265], ["Se", "16e", 0.3896, 0.3896, 0.3896], ["Se", "16e", 0.8615, 0.8615, 0.8615]], "relaxed_in": "r²SCAN", "starting_structure": "a calculated one from the Materials Project"}, "ground_state": {"method": "r²SCAN", "program": "dft", "energy_above_hull_meV_per_atom": 4}, "notes_on_the_results": {"notes": ["By their coarse meshes of k-points, the list's energies can be several meV off.", "This is the lowest state found from seven collinear starts. The list's distances and energies, per Cr, are from rougher runs with fewer k-points, on the structure relaxed from parallel spins. With the two compared states relaxed and with the full k-points, the best other state lies 25 meV per Cr higher. The list leaves out further states, from +73 up.", "The ground state's Fermi level lies about 0.3 eV below a gap of about 0.7 eV, with 1 hole between them for every 14 atoms. It isn't a half-metal: the minority spin has a gap of 1.12 eV, but the Fermi level lies 0.16 eV below it."]}}